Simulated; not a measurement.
{"formula": "Bi2MgRuO6", "space_group": "P2_1/c", "property": "Bader charges", "method": {"name": "r²SCAN, with Bader's analysis of the density", "program": "our DFT code", "known_error": "In our tests on over 100 crystals, our DFT code's and VASP's mean charges of an element differed by 0.01 e in the median, and by about 0.3 e at most, in perchlorates, where our DFT code's match a calculation with all the electrons."}, "notes": ["A Bader charge is not an oxidation state: in a salt it's usually smaller, and in an alloy it also counts how the atoms share the space.", "Our own script averages the atoms' charges, and gives any maximum of the density on a bond between two like atoms of a non-metal or metalloid to those atoms.", "The values leave out spin–orbit coupling.", "The remaining notes are on the crystal's structure and ground state.", "The magnetic orders were compared without spin–orbit coupling, which is strong on Ru, and can change which is lowest.", "r²SCAN can choose the wrong magnetic order, or give one to a crystal that really has none."], "caution": "The crystal's structure or ground state is in some doubt; see the notes after the results.", "structure": {"cell": {"a": 5.468, "b": 5.739, "c": 9.504, "beta": 123.51}, "sites": [["Bi", "4e", 0.2276, 0.0661, 0.7281], ["Mg", "2a", 0, 0, 0], ["Ru", "2d", 0.5, 0, 0.5], ["O", "4e", 0.1582, 0.0337, 0.2541], ["O", "4e", 0.1995, 0.6807, 0.0216], ["O", "4e", 0.3568, 0.223, 0.0517]], "relaxed_in": "r²SCAN", "starting_structure": "a calculated one from the Alexandria database"}, "values": {"mean_charges_e": {"Bi": 1.94, "Mg": 1.76, "Ru": 1.8, "O": -1.24}, "mean_basin_volumes_Å3": {"Bi": 17.2, "Mg": 4.7, "Ru": 10.6, "O": 12.4}}, "ground_state": {"method": "r²SCAN", "program": "our DFT code", "energy_above_hull_meV_per_atom": 24, "magnetic_order": "antiferromagnetic"}, "notes_on_the_results": {"notes": ["The remaining notes are on the crystal's structure and ground state.", "One compound that might be among its lowest competing phases, Bi₁₅Ru₁₆O₅₅ (from the Materials Project, space group Cm, with 172 atoms in its primitive cell), went uncalculated, so the energy above the hull may be too low.", "The ground state's band edges weren't searched for again with spin–orbit coupling, so its gap with that may be too wide.", "Without a U, the gap in r²SCAN of a compound with moments on an open d shell can be several times too narrow."]}, "run_times": {"this_property": ["Our DFT code, r²SCAN single point with Bader charges (40 atoms, 80 k-points, spin-polarised): 51 s on 16 vCPUs (AMD EPYC)."]}}